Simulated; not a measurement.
{"formula": "Mn3Si", "space_group": "Fm-3m", "property": "optical response and colour of a metal", "method": {"name": "r²SCAN", "program": "dft", "known_error": "In our tests on 21 metals, its reflectance near 633 nm missed the measured one by 4 percentage points in the median, but by 19 to 28 in copper, TiN and AuAl₂, and in an earlier test by 38 in VN."}, "notes": ["The spectrum is that of independent particles, without local fields or spin–orbit coupling. The free electrons' damping isn't calculated, but taken as 0.1 eV. The transitions between bands are smeared by 0.1 eV, and their lifetimes, which would smooth peaks and dips, are left out.", "A reflectance is a flat surface's at normal incidence, and the colour is that of its mirror reflection in daylight. They and ε are means over polarisations. The film is free-standing and has that mean ε, and the sunlight is AM1.5G. The sphere is far smaller than the wavelength, and a value for a range is a mean over photon energy.", "These are the figures of the magnetic order that is given, and can change much with that order. The plasma energy and colour can be far off if the moments are false.", "The lowest plasmon is taken as the first energy at which ε₁ rises through zero with an ε₂ under 2, or under 5 if that zero is sharp. The strongest peak of energy loss can lie far higher. Over 8 eV ε₁ often grazes zero, so the plasmon can be many eV wide, and another zero could have counted. Its energy hasn't been tested against measurement.", "The remaining notes are on the crystal's structure and ground state.", "A real form can lie above another if it is made at high pressure or temperature. DFT can also misrank two forms, as r²SCAN puts rutile above anatase, and hcp Co above bcc.", "r²SCAN can give a metal moments that are too large, or that the real one lacks, and can choose the wrong order.", "r²SCAN's large moments on Mn made several metals' volumes over 5% too large in our tests."], "caution": "The crystal's structure or ground state is in some doubt; see the notes after the results.", "structure": {"cell": {"a": 5.645}, "sites": [["Mn", "4a", 0, 0, 0], ["Mn", "8c", 0.25, 0.25, 0.25], ["Si", "4b", 0.5, 0.5, 0.5]], "relaxed_in": "r²SCAN", "starting_structure": "a measured one from the Crystallography Open Database"}, "values": {"unscreened_plasma_energy_of_free_electrons_eV": 3.15, "lowest_plasmon_eV": 21.43, "interband_onset_eV": null, "reflectance_percent": {"450 nm": 52, "550 nm": 45, "633 nm": 42, "650 nm": 42}, "permittivity_at_633_nm": {"ε1": 13, "ε2": 13}, "interband_ε2": {"0.5 eV": 44, "0.75 eV": 28, "1 eV": 28, "1.25 eV": 23, "1.5 eV": 12, "2 eV": 12, "3 eV": 25, "5 eV": 7.9}, "colour_CIELAB": {"L*": 73, "a*": -2, "b*": -7, "C*": 7}, "sunlight_absorbed_by_an_opaque_piece_percent": 50, "daylight_through_a_10_nm_film_percent": 26, "absorption_of_a_small_sphere_in_water_um2_per_um3": {"400 to 700 nm": 6.7, "700 to 1350 nm": 5.9}, "mean_interband_ε2_from_800_to_2500_nm": 27}, "ground_state": {"method": "r²SCAN", "program": "dft", "energy_above_hull_meV_per_atom": 80, "magnetic_order": "ferrimagnetic"}, "notes_on_the_results": {"notes": ["The mean ε₁ first rises through zero at 0.77 eV, but with an ε₂ of 28 that is too damped to count as a plasmon. The lowest zero that is sharp, or has little loss, is the plasmon at 21.43 eV.", "Up to 8 eV, the mean ε₂ of the transitions between bands has local peaks of 30 at 3.4 eV and 8.0 at 6.7 eV. It is already over 1 at 0.3 eV, the lowest energy that is looked at, so no onset is given. A clear window, in which it stays under 1 just above the plasmon, is looked for only where the plasmon lies under 5 eV.", "Between 0.5 and 5 eV, a small sphere of it in water absorbs with its most prominent peak at 1.45 eV, where its cross-section for each volume is 8.8 μm² per μm³ and ε is 3.8 + 14i. By 5 eV that cross-section has risen further, to 66. The sphere's plasmon needs ε₁ near −3.5 and a small ε₂.", "The remaining notes are on the crystal's structure and ground state.", "The crystal lies 80 meV per atom above another structure of this formula, one from our own calculations in space group I4/mmm."]}, "run_times": {"this_property": ["r²SCAN single point with independent-particle optics (4 atoms, 17×17×17 k-mesh, 31 empty bands, spin-polarised): 5.3 min on 4 vCPUs (Intel Xeon)."]}}